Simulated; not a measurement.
{"material": "amorphous B₅₄Al₂₈Mg₁₃Si₅ oxynitride with 25% N", "family": "silicate glasses and oxynitrides", "design": {"base": "B", "second": "Al", "second_percent": 28, "third": "Si", "third_percent": 5, "fourth": "Mg", "fourth_percent": 13, "nitrogen": 25}, "nominal_atomic_percent": {"Al": 12.19, "B": 23.5, "Mg": 5.66, "N": 14.12, "O": 42.36, "Si": 2.18}, "method": "One cell of this glass, which learned potentials quenched from the melt and DFT then relaxed. One cell's values scatter about the glass's. Springs kept the hot anions from pairing. So fast a quench leaves more disorder than a real glass has, and the composition may really crystallise or unmix. VASP then calculated the cells in r²SCAN+rVV10 at one k-point, without spin. A cell counts as relaxed if no force is over 0.15 eV/Å. A learned potential proposes how the ions follow a strain or a field, and directions in which it slides are pinned. That can leave one cell's modulus a fifth too high. The moduli are Voigt's averages, an upper bound. Neighbours are counted within 1.32 times the cation's usual distance to its three nearest anions, and their means are over the cations. The mean bond length averages each kind of bond's median. The formation energy is from the elements' crystals and molecules, whose runs had their own cutoff and k-meshes, with no correction. The electrons' responses are plain r²SCAN's. The spectrum is of independent electrons on a finer mesh, with the empty bands raised by HSE06's shift. Tauc's line is fitted where α is 30,000 to 200,000 per cm, and no gap is given where it ends well below the cells' lowest transitions. The index is at 633 nm, from ε∞ in a finite field, with that spectrum's dispersion.", "check_against_measurements": {"summary": "Against measurements on dense films and bulk glasses of oxides and oxynitrides, this method's mean error, and its root-mean-square error in a change, were: density 1% low and 5% (45 cases); Young's modulus 18% low and 21% (29 cases); index 1% high and 3% (34 cases); dielectric constant κ 3% low and 37% (76 cases); Tauc gap 13% low and 23% (31 cases, and 1 with no value). Over amorphous materials of all sorts, they were 1% high and 2% for 50 bond lengths, and 1% high and 13% for 53 coordination numbers. No formation energy or thermal conductivity was compared.", "properties": {"density": {"bar": "met", "least_change_taken_as_resolved": "12%"}, "Young's modulus": {"bar": "missed, with an error in a change of 21% (23% among films), against a bar of 11% and 64% for predicting no change", "least_change_taken_as_resolved": "26%"}, "refractive index": {"bar": "missed, with an error in a change of 4.1% among films, against a bar of 3.5% and 19% for predicting no change", "least_change_taken_as_resolved": "7%"}, "dielectric constant κ": {"bar": "missed, with an error in a change of 37% (45% among films), against a bar of 15% and 90% for predicting no change", "least_change_taken_as_resolved": "57%"}, "Tauc gap": {"bar": "missed, with an error in a change of 23%, against a bar of 9% and 39% for predicting no change", "least_change_taken_as_resolved": "26%"}, "mean bond length": {"bar": "missed, with an error in a change of 2.7% among films, against a bar of 2% and 22% for predicting no change", "least_change_taken_as_resolved": "4%"}, "mean coordination number": {"bar": "missed, with an error in a change of 13% (15% among films), against a bar of 10% and 69% for predicting no change", "least_change_taken_as_resolved": "17%"}}}, "atoms_in_the_cell": {"Al": 12, "B": 24, "Mg": 6, "N": 14, "O": 43, "Si": 2}, "density_g_per_cm3": 2.671, "youngs_modulus_gpa": 89.818, "mean_coordination": 3.773, "mean_bond_length_angstrom": 1.687, "formation_energy_ev_per_atom": -2.316, "static_dielectric_constant": 7.392, "refractive_index": 1.702, "tauc_gap_ev": 5.622, "bulk_modulus_gpa": 59.822, "shear_modulus_gpa": 35.934, "electronic_dielectric_constant": 2.847, "hse06_gap_between_levels_at_gamma_ev": 5.13, "failures": [], "structure_from_the_learned_potential": {"cubic_cell_side_angstrom": 10.182, "positions_angstrom": {"Al": [[5.941, 8.559, 6.05], [6.905, 7.759, 9.296], [1.79, 0.866, 4.151], [0.603, 5.653, 7.49], [0.226, 2.951, 8.877], [5.774, 3.781, 4.327], [1.816, 0.633, 7.213], [8.571, 7.843, 2.05], [3.748, 9.711, 2.643], [7.916, 1.015, 5.866], [7.479, 1.87, 9.864], [4.081, 9.052, 8.194]], "B": [[1.266, 3.081, 6.34], [7.913, 2.845, 7.414], [3.214, 2.729, 2.875], [5.674, 2.256, 6.555], [7.606, 9.935, 3.958], [3.457, 4.639, 4.37], [9.844, 9.309, 7.355], [6.487, 3.848, 1.389], [5.14, 1.084, 0.986], [3.462, 9.264, 5.425], [8.411, 7.296, 7.003], [1.972, 2.853, 0.687], [6.291, 5.09, 8.149], [6.461, 6.88, 3.722], [7.663, 4.981, 6.22], [0.431, 5.436, 0.033], [6.615, 0.419, 8.087], [4.285, 4.711, 2.006], [4.121, 8.18, 0.253], [1.008, 4.759, 4.765], [4.537, 4.316, 6.797], [0.83, 8.956, 2.271], [4.353, 6.915, 2.248], [2.108, 7.057, 9.268]], "Mg": [[9.677, 2.585, 4.47], [1.77, 9.933, 9.84], [1.292, 6.088, 2.294], [8.323, 5.303, 10.039], [8.415, 4.937, 3.263], [3.874, 2.201, 8.929]], "N": [[4.304, 4.591, 5.455], [4.25, 8.174, 1.674], [6.933, 3.436, 2.718], [6.772, 1.671, 7.342], [8.076, 1.163, 3.971], [2.31, 10.065, 5.633], [1.329, 2.366, 7.55], [4.127, 3.882, 3.208], [10.141, 4.852, 8.994], [7.212, 4.23, 7.381], [0.757, 2.123, 0.303], [2.957, 8.191, 9.568], [0.173, 7.78, 2.528], [1.024, 4.512, 6.17]], "O": [[7.727, 9.135, 2.913], [0.355, 9.838, 1.153], [4.24, 9.224, 4.289], [4.963, 5.185, 7.77], [2.191, 5.194, 4.102], [9.166, 10.149, 6.574], [5.245, 8.351, 9.574], [1.343, 2.394, 5.109], [2.824, 3.344, 9.987], [5.987, 0.984, 2.095], [5.233, 6.47, 3.186], [3.329, 1.51, 3.43], [5.574, 1.762, 10.06], [7.277, 4.695, 4.954], [7.312, 3.633, 0.324], [3.17, 0.414, 8.423], [3.504, 5.844, 1.822], [8.674, 2.632, 6.208], [6.74, 5.954, 9.091], [0.699, 9.719, 8.15], [1.852, 6.729, 7.998], [8.59, 6.042, 6.453], [5.822, 2.271, 5.236], [3.912, 0.526, 1.083], [1.481, 6.356, 0.148], [4.089, 8.453, 6.464], [0.366, 1.442, 3.043], [6.474, 7.29, 4.973], [7.355, 0.14, 9.178], [9.6, 7.898, 7.303], [2.201, 3.104, 2.049], [8.104, 7.524, 0.357], [9.92, 5.209, 1.203], [6.987, 9.742, 5.203], [7.216, 7.848, 7.428], [8.448, 1.479, 1.299], [10.127, 4.527, 3.948], [1.953, 9.553, 2.876], [5.663, 9.792, 7.521], [8.661, 2.497, 8.645], [5.3, 4.488, 1.138], [4.625, 2.924, 7.216], [7.566, 6.587, 2.911]], "Si": [[7.348, 1.762, 2.607], [10.144, 1.228, 1.501]]}}, "structure_relaxed_by_dft": {"cubic_cell_side_angstrom": 10.125, "positions_angstrom": {"Al": [[5.56, 8.697, 5.682], [6.937, 7.727, 9.285], [1.735, 0.921, 4.124], [0.663, 5.797, 7.458], [0.193, 2.996, 8.807], [5.705, 3.745, 4.242], [1.784, 0.661, 7.217], [8.546, 7.787, 2.093], [3.773, 9.758, 2.7], [7.969, 0.903, 5.836], [7.411, 1.82, 9.75], [4.066, 8.949, 8.204]], "B": [[1.276, 3.145, 6.321], [7.847, 2.806, 7.33], [3.188, 2.722, 2.859], [5.618, 2.186, 6.433], [7.579, 9.894, 3.871], [3.421, 4.645, 4.318], [9.942, 9.11, 7.251], [6.431, 3.819, 1.3], [5.068, 1.077, 0.947], [3.262, 9.222, 5.493], [8.478, 7.194, 6.979], [1.934, 2.848, 0.704], [6.235, 5.047, 8.1], [6.432, 6.804, 3.829], [7.576, 4.937, 6.129], [0.405, 5.427, 0.066], [6.556, 0.32, 7.953], [4.243, 4.716, 1.926], [4.184, 8.198, 0.366], [0.984, 4.774, 4.747], [4.484, 4.273, 6.737], [0.856, 8.905, 2.315], [4.394, 6.905, 2.292], [2.183, 7.008, 9.347]], "Mg": [[9.604, 2.611, 4.438], [1.827, 9.895, 9.843], [1.273, 6.062, 2.317], [8.259, 5.288, 9.954], [8.379, 4.897, 3.146], [3.821, 2.237, 8.847]], "N": [[4.237, 4.563, 5.405], [4.36, 8.204, 1.794], [6.871, 3.412, 2.632], [6.717, 1.573, 7.215], [8.038, 1.173, 3.93], [2.145, 10.037, 5.602], [1.354, 2.408, 7.524], [4.082, 3.881, 3.128], [10.082, 4.898, 8.934], [7.144, 4.178, 7.295], [0.724, 2.13, 0.285], [2.995, 8.165, 9.66], [0.188, 7.753, 2.608], [1.023, 4.574, 6.158]], "O": [[7.68, 9.142, 2.79], [0.385, 9.772, 1.159], [4.24, 9.256, 4.431], [4.902, 5.125, 7.728], [2.155, 5.214, 4.047], [9.211, 9.917, 6.466], [5.278, 8.346, 9.589], [1.343, 2.464, 5.065], [2.831, 3.358, 9.998], [5.895, 0.975, 2.081], [5.256, 6.358, 3.199], [3.328, 1.49, 3.42], [5.52, 1.745, 9.967], [7.185, 4.625, 4.858], [7.263, 3.594, 0.242], [3.178, 0.409, 8.369], [3.513, 5.891, 1.792], [8.649, 2.559, 6.155], [6.664, 5.921, 9.036], [0.738, 9.602, 8.14], [2.032, 6.638, 8.076], [8.46, 6.005, 6.301], [5.693, 2.219, 5.11], [3.828, 0.534, 1.056], [1.454, 6.341, 0.25], [3.832, 8.377, 6.487], [0.328, 1.432, 3.021], [6.295, 7.242, 5.075], [7.265, 0.088, 9.083], [9.819, 7.647, 7.121], [2.124, 3.048, 2.08], [8.08, 7.388, 0.433], [9.815, 5.165, 1.234], [6.959, 9.659, 5.105], [7.507, 7.841, 7.613], [8.368, 1.438, 1.252], [10.044, 4.52, 3.937], [1.986, 9.515, 2.898], [5.623, 9.594, 7.37], [8.604, 2.447, 8.562], [5.261, 4.488, 1.059], [4.596, 2.871, 7.143], [7.585, 6.606, 3.075]], "Si": [[7.285, 1.748, 2.57], [10.06, 1.21, 1.469]]}}, "run_times": ["melt and quench on the learned potential PET-MAD-S 1.6 (with VASP's single points, to correct its pressure), 6 runs (99 to 101 atoms): 3,259 to 6,278 s each on 4 vCPUs (AMD EPYC, Intel Xeon).", "r²SCAN+rVV10 relaxation in VASP, 6 runs (99 to 101 atoms): 287 to 487 s each on 16 vCPUs (AMD EPYC, Intel Xeon).", "r²SCAN response to a field in VASP, 4 runs (99 to 101 atoms): 779 to 945 s each on 16 vCPUs (AMD EPYC).", "r²SCAN+rVV10 force constants in VASP, 4 runs (99 to 101 atoms): 379 to 847 s each on 16 vCPUs (AMD EPYC, Intel Xeon).", "r²SCAN+rVV10 elastic constants in VASP, 6 runs (99 to 101 atoms): 561 to 935 s each on 16 vCPUs (AMD EPYC, Intel Xeon).", "HSE06 levels in VASP, 4 runs (99 to 101 atoms): 73 to 142 s each on 16 vCPUs (AMD EPYC, Intel Xeon).", "r²SCAN optical spectrum in VASP, 4 runs (99 to 101 atoms): 317 to 605 s each on 16 vCPUs (AMD EPYC, Intel Xeon)."]}